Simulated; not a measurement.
{"fragment": "Ni(CH3NC(CH3)NCH2)(Me-amd)", "formula": "NiC8H17N4", "abbreviations": {"Me-amd": "N,N'-dimethylacetamidinate, C4H9N2"}, "face": "Ni(111)", "about": "Part of a network of reactions for the thermal atomic layer deposition of Ni on itself. The slab was cut from the crystal at rev-vdW-DF2's lattice (a = 3.497 Å), and is 6.1 Å thick, with its lowest 50% of atoms held. It's a magnet in rev-vdW-DF2, with up to 0.7 μB on an atom, and the learned potentials that proposed its structures take no spin. In rev-vdW-DF2's tests of this slab with Cl, CO and an adatom, a finer k-mesh than the energies' moved an energy of adsorption by up to 0.01 eV (0.8%), a wider cell (where the site was the same) by 0.007 eV (0.4%), and more held layers by 0.01 eV (0.6%), where the percentages are of those energies' mean size. r²SCAN+rVV10 makes the clean slab a stronger magnet than rev-vdW-DF2 does (0.81 μB an atom against 0.65), and can stand apart on it: counted from CH₄ and H₂, it puts a C atom 0.48 eV higher, against at most 0.13 on the pure metals without spin.", "method": "Plane-wave PAW DFT. rev-vdW-DF2 made the structures and vibrations, from starts that learned potentials proposed, and r²SCAN+rVV10, optB88-vdW and RPBE are single points on those structures. optB88-vdW is close kin to rev-vdW-DF2, so their agreement shows little, and RPBE has no dispersion, so it binds large fragments too weakly. A star marks what is adsorbed. Each fragment is alone in its cell on a clean face, where a film that grows is crowded and rough. Energies are electronic, with no zero-point energy unless they say so. The slab is Ni100, with its lowest 50 atoms held, in a cell of 1.32 nm² by 25 Å, with a dipole correction. Its k-mesh is 2×2 shifted for structures and 2×2 shifted for energies, which are extrapolated from a Gaussian smearing of 0.2 eV. Each energy had a search for lower electronic states. rev-vdW-DF2's also tested for a magnet, and the other methods have spin only where it found one. Free molecules and solids were relaxed in rev-vdW-DF2 too, in cells and meshes of their own, and each method has one cutoff for them and the slab. Atoms count as bonded within 1.22 times the sum of their covalent radii plus 0.1 Å, and hollows of different stacking aren't told apart. Wavenumbers are with the slab held still, so by the reduced mass the stretch of a bond to one of its atoms is too low, by up to about half where that atom is much the lighter.", "search": "The learned potential PET-MAD relaxed 112 starts, which were made by docking it at random sites. It then tried 96 changes to the lowest. Another learned potential relaxed 144 more starts. DFT relaxed 4 of the proposed structures.", "known_errors": ["Against 9 binding energies of H, O and small molecules on Ru, Rh and Ir, derived from measurements, the mean absolute error was 0.33 eV (29% of the mean size) in rev-vdW-DF2, 0.49 (43%) in r²SCAN+rVV10, 0.33 (29%) in optB88-vdW and 0.29 (25%) in RPBE. In rev-vdW-DF2, all of them were too strong. RPBE's error is mostly that of NH₃ and two alkanes, which it binds too weakly or not at all. In rev-vdW-DF2, 7 differences between them of over 0.2 eV (0.61 on average) were 25% off, and 100% had the right sign. So rev-vdW-DF2 missed our pass mark (0.2 eV and 25%, with differences under 50% off and 85% right in sign). Trends between faces are barely tested. No measured case had a halogen, a precursor or a large ligand, or was on Mo or a compound.", "In all 26 whole reactions that were checked against tabulated enthalpies (of metal halides, carbonyls and RuO₄), all four methods put the way from the gaseous precursor to the film too far uphill, by a mean 1.6 to 1.9 eV a molecule (47% to 57% of the mean size). Their spread doesn't show this error, and how it's shared among the steps is unknown.", "A random 75 early fragments were searched again, about three times as hard and from another seed. In rev-vdW-DF2 that found a state over 0.1 eV lower (3% of a mean formation energy) in 6 of them, by at most 0.8 eV. The larger ones among them had had about 50 to 65 starts on PET-MAD, where later ones have 112."], "first_starts_that_became_something_else_on_PET-MAD": {"Ni(CH3NC(CH3)NC)(Me-amd)* + 2 H*": 2, "Ni(CH3NC(CH3)NCH)(Me-amd)* + H*": 1}, "formation_energy_eV": {"reaction": "Ni(solid) + 8 CH4(g) + 4 NH3(g) → Ni(CH3NC(CH3)NCH2)(Me-amd)* + 13.5 H2(g)", "rev-vdW-DF2": 7.39, "r²SCAN+rVV10": 8.34, "optB88-vdW": 7.19, "RPBE": 12.71, "range": "5.52 eV, 62% of their mean size (1.15 eV without RPBE)", "signs": "agree"}, "in_rev-vdW-DF2": {"bonded": "Ni to 2 Ni; C to 1 Ni (×3); N to 1 Ni (×4)", "bonds_to_the_slab_Å": {"Ni1–Ni(s)": [2.48, 2.52], "C2–Ni(s)": [1.98], "N5–Ni(s)": [2.0], "C6–Ni(s)": [2.0], "N11–Ni(s)": [1.95], "N20–Ni(s)": [1.98], "C21–Ni(s)": [2.02], "N26–Ni(s)": [1.93]}, "own_bonds_Å": {"Ni1–N5": 1.9, "C2–N5": 1.41, "N5–C6": 1.44, "C6–C7": 1.51, "Ni1–N11": 1.96, "C6–N11": 1.45, "N11–C12": 1.46, "Ni1–N20": 1.87, "C16–N20": 1.46, "N20–C21": 1.44, "C21–C22": 1.51, "Ni1–N26": 1.94, "C21–N26": 1.45, "N26–C27": 1.47}, "bader_charge_e": -0.61, "bader_charges_e": {"Ni1": 0.75, "C2": 0.23, "N5": -1.03, "C6": 0.52, "C7": 0.02, "N11": -0.96, "C12": 0.32, "C16": 0.32, "N20": -0.97, "C21": 0.51, "C22": 0.02, "N26": -0.96, "C27": 0.32}, "work_function_eV": {"clean": 5.34, "with_it": 3.79}, "d_band_centre_of_the_bonded_atoms_when_clean_eV": -1.46, "moment_of_the_cell_μB": {"clean": 64.57, "with_it": 61.4}, "largest_move_of_a_slab_atom_Å": 0.18, "wavenumbers_cm-1": "88 92 105 128 156 166 170 184 193 207 227 237 247 248 255 271 275 303 310 323 330 340 350 376 399 430 442 462 517 530 541 544 560 579 624 719 727 835 848 914 989 994 1011 1033 1067 1071 1076 1080 1083 1115 1121 1128 1152 1173 1187 1220 1234 1338 1340 1377 1381 1384 1398 1402 1404 1405 1417 1420 1426 1428 1430 1439 1446 2856 2884 2886 2893 2894 2931 2947 2948 2951 3004 3005 3015 3016 3020 3035 3037 3037", "poses_and_their_eV_above_it_on_the_structures_mesh": [["Ni to 2 Ni; C to 1 Ni (×3); N to 1 Ni (×4)", 0.0], ["Ni to 3 Ni; C to 1 Ni; N to 2 Ni; N to 1 Ni (×3)", 0.03]], "structure_Å": "Ni1 0.00 0.00 2.11; C2 -3.09 -0.35 1.96; H3 -3.86 0.17 2.55; H4 -2.98 -1.40 2.25; N5 -1.85 0.32 1.87; C6 -1.77 1.75 1.97; C7 -2.65 2.45 2.99; H8 -3.71 2.28 2.77; H9 -2.43 2.07 4.01; H10 -2.48 3.53 2.96; N11 -0.34 1.93 2.03; C12 0.19 2.92 2.98; H13 1.27 2.97 2.87; H14 -0.22 3.92 2.77; H15 -0.06 2.64 4.02; C16 2.89 0.44 2.75; H17 2.82 1.52 2.56; H18 2.76 0.25 3.83; H19 3.90 0.12 2.43; N20 1.85 -0.24 1.97; C21 1.81 -1.69 2.02; C22 2.64 -2.42 3.04; H23 2.35 -2.13 4.07; H24 2.52 -3.50 2.92; H25 3.71 -2.19 2.90; N26 0.37 -1.90 2.00; C27 -0.20 -2.87 2.94; H28 0.18 -3.89 2.74; H29 0.03 -2.59 3.98; H30 -1.29 -2.89 2.80; Ni(s) -1.27 0.01 -0.02; Ni(s) 1.47 0.08 0.06; Ni(s) -3.69 -0.04 0.10; Ni(s) -2.37 2.22 0.11; Ni(s) 0.09 2.20 0.15; Ni(s) 2.52 -2.13 0.18; Ni(s) 0.06 -2.15 0.12"}, "run_times": ["a search for a fragment's poses with the learned potential PET-MAD (130 atoms): 1,550 s on 16 vCPUs (AMD EPYC).", "relaxations with a learned potential, and not DFT (130 atoms): 33 s on one shared H100.", "rev-vdW-DF2 relaxation of a slab, 5 runs (100 to 130 atoms): 462 to 2,353 s each on 16 vCPUs (AMD EPYC, Intel Xeon).", "rev-vdW-DF2 single point on a slab, with a search for lower electronic states, 4 runs (100 to 130 atoms): 255 to 577 s each on 16 vCPUs (AMD EPYC, Intel Xeon).", "r²SCAN+rVV10 single point on a slab, with a search for lower electronic states, 2 runs (100 to 130 atoms): 732 to 1,442 s each on 16 vCPUs (Intel Xeon).", "optB88-vdW single point on a slab, with a search for lower electronic states, 2 runs (100 to 130 atoms): 275 to 526 s each on 16 vCPUs (AMD EPYC, Intel Xeon).", "RPBE single point on a slab, with a search for lower electronic states, 2 runs (100 to 130 atoms): 389 to 493 s each on 16 vCPUs (Intel Xeon).", "rev-vdW-DF2 force constants of an adsorbate by finite differences in the DFT code, 5 runs (130 atoms): 1,930 to 6,112 s each on 16 vCPUs (AMD EPYC, Intel Xeon)."]}